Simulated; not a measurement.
{"formula": "Mg3Zn2Ga2", "space_group": "Immm", "property": "Bader charges", "method": {"name": "r²SCAN, with Bader's analysis of the density", "program": "our DFT code", "known_error": "In our tests on over 100 crystals, our DFT code's and VASP's mean charges of an element differed by 0.01 e in the median, and by about 0.3 e at most, in perchlorates, where our DFT code's match a calculation with all the electrons."}, "notes": ["Sites are numbered by element in the order of the structure's list, and are given only where an element's atoms differ by 0.05 e or more.", "A Bader charge is not an oxidation state: in a salt it's usually smaller, and in an alloy it also counts how the atoms share the space.", "Our own script averages the atoms' charges, and gives any maximum of the density on a bond between two like atoms of a non-metal or metalloid to those atoms.", "Electrons between the atoms, as in an electride, count as an atom's unless the density has a maximum there."], "values": {"mean_charges_e": {"Mg": 1.54, "Zn": -0.75, "Ga": -1.56}, "charges_of_unlike_sites_e": {"Mg1": 1.59, "Mg2": 1.52}, "mean_basin_volumes_Å3": {"Mg": 6.9, "Zn": 21.9, "Ga": 30.8}}, "structure": {"cell": {"a": 3.329, "b": 4.269, "c": 17.752}, "sites": [["Mg", "2a", 0, 0, 0], ["Mg", "4j", 0.5, 0, 0.301], ["Zn", "4i", 0, 0, 0.4318], ["Ga", "4j", 0.5, 0, 0.1432]], "relaxed_in": "r²SCAN", "starting_structure": "a calculated one from the Alexandria database"}, "ground_state": {"method": "r²SCAN", "program": "our DFT code", "energy_above_hull_meV_per_atom": 43, "magnetic_order": "none"}, "run_times": {"this_property": ["Our DFT code, r²SCAN single point with Bader charges (7 atoms, 675 k-points): 18 s on 4 vCPUs (AMD EPYC)."]}}